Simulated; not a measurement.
{"formula": "V4FeRu3", "space_group": "Pmmm", "property": "magnetic ground state among collinear orders", "method": {"name": "r²SCAN", "program": "dft", "known_error": "On metals of V to Ni other than oxides and halides in our tests, it told rightly whether a magnet has a net moment or is an antiferromagnet in 82 of 96, made strong magnets' net moments 14% too large on average, and gave moments to 13 of 22 that have no magnetic order. Its competing phases and elements may have used any of our builds. Put on one zero, their energies agreed within 0.13 meV per atom in nine of ten, but about one magnetic run in fifty ended in another state."}, "notes": ["The moments are spins alone, and a site's is that within a sphere whose radius is about 0.4 of its atom's shortest bond.", "A label such as V1 counts that element's sites, in the structure's order.", "Moments that are too large can reverse the polarisation's sign, as they do in iron.", "r²SCAN puts the magnetic metals Cr, Fe and Co too low in energy beside many of their compounds, so one that has been made can seem unstable, most of all where that element is among its competing phases.", "In our tests r²SCAN made most magnetic metals' net moments too large, a few by over half. A weak moment can be several times too large, and even a large one may not be real."], "caution": "Some of these results are doubtful; see the notes after them.", "values": {"magnetic_order": "ferrimagnetic", "kind_of_order_is_decided_in_this_method": true, "net_moment_μB_per_formula_unit": 0.51, "magnetisation_T": 0.056, "site_moments_μB": {"V1": -0.16, "V2": -0.69, "V3": -0.65, "Fe": 2.51, "Ru1": 0.19, "Ru2": 0.17}, "spin_polarisation_at_fermi_level_percent": -45, "list_of_orders": [{"order": "parallel spins on Fe with V2 and V3 opposed", "energy_meV_per_magnetic_atom": 0}, {"order": "spins opposed in none of the Fe–Fe pairs at 2.97 Å, none at 4.22 Å and all at 8.40 Å", "energy_meV_per_magnetic_atom": 10.3}, {"order": "spins opposed in all of the Fe–Fe pairs at 2.97 Å, all at 4.22 Å and all at 8.40 Å", "energy_meV_per_magnetic_atom": 18.4}, {"order": "spins opposed in all of the Fe–Fe pairs at 2.97 Å, all at 4.22 Å and none at 8.40 Å", "energy_meV_per_magnetic_atom": 19.4}]}, "structure": {"cell": {"a": 2.972, "b": 4.218, "c": 8.399}, "sites": [["V", "1a", 0, 0, 0], ["V", "1c", 0, 0, 0.5], ["V", "2r", 0, 0.5, 0.2416], ["Fe", "1f", 0.5, 0.5, 0], ["Ru", "1h", 0.5, 0.5, 0.5], ["Ru", "2s", 0.5, 0, 0.2487]], "relaxed_in": "r²SCAN", "starting_structure": "a calculated one from the Alexandria database"}, "ground_state": {"method": "r²SCAN", "program": "dft", "energy_above_hull_meV_per_atom": 57}, "notes_on_the_results": {"notes": ["By their coarse meshes of k-points, the list's energies can be several meV off.", "The polarisation is averaged over about 0.1 eV, and is negative since it favours the minority spin.", "Spins are opposed in all of the Fe–V3 pairs at 2.52 Å and in none of the Fe–Fe pairs at 2.97 Å.", "This is the lowest state found from 27 collinear starts. The list's distances and energies, per magnetic atom, are from rougher runs with fewer k-points, on the structure relaxed from parallel spins. With the two compared states relaxed and with the full k-points, the best other state whose large spins aren't parallel lies 7.1 meV per magnetic atom higher. The list leaves out further states, from +21 up. The atoms that count as magnetic here are 3/4 of the V and all of the Fe."]}}